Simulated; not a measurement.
{"formula": "Rb3ScF6", "space_group": "Fm-3m", "property": "Seebeck coefficient against doping and temperature", "of": {"carriers": "holes"}, "method": {"name": "Boltzmann equation at a constant relaxation time, on HSE06's bands with spin–orbit coupling, as our own script fitted them to its levels and r²SCAN's", "program": "The DFT code and BoltzTraP2 26.3.1", "known_error": "In our only tests with gaps over 1 eV in r²SCAN, on three oxides and TiCoSb, whose gaps reach 2.2 eV, it fell short of all 14 measured coefficients, typically by a third."}, "notes": ["BoltzTraP2 interpolated the bands from 37 k-points that symmetry leaves distinct, and misses further points near the edges by about 3 meV.", "Each mass is that of one parabolic band with as many holes and the same conductivity or Seebeck coefficient.", "While one sign of carrier conducts, the coefficient depends on how the relaxation time changes with energy, and not on its length. The second set of values has scattering in proportion to the density of states, which in doped crystals missed measurements by more, nearly always falling short, and sometimes had the wrong sign.", "Doping only moves the Fermi level in the static crystal's bands, which is crude at 10²¹ per cm³. Phonon drag and polarons are left out, and whether the crystal can be so doped or so heated isn't calculated.", "The remaining notes are on the crystal's structure and ground state.", "The gap of a halide in r²SCAN is typically 25 to 35% too narrow, by our tests."], "caution": "Some of these results are doubtful; see the notes after them.", "structure": {"cell": {"a": 9.254}, "sites": [["Rb", "4a", 0, 0, 0], ["Rb", "8c", 0.25, 0.25, 0.25], ["Sc", "4b", 0.5, 0.5, 0.5], ["F", "24e", 0.2828, 0, 0]], "relaxed_in": "r²SCAN", "starting_structure": "a calculated one from the Open Quantum Materials Database"}, "values": {"net_doping_per_cm3": [1e+18, 1e+19, 1e+20, 1e+21], "seebeck_coefficient_microvolt_per_K": {"300 K": [868, 670, 472, 273], "600 K": [939, 740, 542, 344], "900 K": [976, 777, 579, 381]}, "seebeck_coefficient_with_scattering_by_density_of_states_microvolt_per_K": {"300 K": [848, 650, 452, 258], "600 K": [964, 766, 568, 372], "900 K": [1012, 814, 616, 418]}, "conductivity_over_relaxation_time_1e18_per_ohm_m_s": {"300 K": [0.0017, 0.017, 0.17, 1.7], "600 K": [0.0013, 0.013, 0.13, 1.3], "900 K": [0.0012, 0.012, 0.12, 1.2]}, "fermi_level_below_the_valence_band_top_eV": {"300 K": [-0.21, -0.15, -0.09, -0.03], "600 K": [-0.47, -0.35, -0.23, -0.11], "900 K": [-0.73, -0.56, -0.38, -0.2]}, "conductivity_mass_in_electron_masses": {"300 K": [16, 16, 16, 17], "600 K": [22, 22, 22, 22], "900 K": [24, 24, 24, 24]}, "seebeck_mass_in_electron_masses": {"300 K": [18, 18, 18, 18], "600 K": [16, 16, 16, 16], "900 K": [14, 14, 14, 14]}, "highest_power_factor_over_relaxation_time_1e10_W_per_m_K2_s": {"300 K": 12, "600 K": 15, "900 K": 17}, "doping_at_that_power_factor_per_cm3": {"300 K": 1e+21, "600 K": 1e+21, "900 K": 1e+21}, "seebeck_coefficient_at_that_power_factor_microvolt_per_K": {"300 K": 273, "600 K": 344, "900 K": 381}, "gap_of_these_bands_eV": 8.28}, "ground_state": {"method": "r²SCAN", "program": "dft", "energy_above_hull_meV_per_atom": 30, "magnetic_order": "none"}, "notes_on_the_results": {"notes": ["The holes are so heavy that they may hop rather than move in bands, which the calculation assumes.", "The bands are r²SCAN's, corrected by a fit to HSE06's own levels at 40 k-points. Near the edges the fit misses a point that is left out of it by about 2 meV, on average.", "The bands have a gap of 8.28 eV, against a gap of 7.06 eV in r²SCAN with spin–orbit coupling.", "Within 0.3 eV of their top, the valence bands have maxima at Γ (one valley, shared by 2 bands), at Γ (one valley, 0.03 eV lower), at Γ (one valley, shared by 2 bands, 0.12 eV lower), at W (6 valleys, 0.20 eV lower) and further off at other points. Valleys with a barrier of under 15 meV between them count as one.", "The highest power factor is sought among the dopings of 10¹⁷ to 10²¹ per cm³ that give the coefficient the carriers' own sign, and leave the Fermi level within 0.5 eV of the gap. At 300, 600 and 900 K it is still rising at one of those limits.", "The remaining notes are on the crystal's structure and ground state.", "The crystal lies 30 meV per atom above another structure of this formula, one built by analogy with a form of Na₃ScF₆, in space group P2_1/c."]}, "run_times": {"this_property": ["r²SCAN+SOC single point with band energies, 2 runs (10 atoms, 4×4×4 k-mesh): 9 s (bands at 16 k-points) and 11 s (bands at 45 k-points) on 16 vCPUs (AMD EPYC).", "r²SCAN+SOC single point with band energies, 2 runs (10 atoms, 4×4×4 k-mesh): 12 s (bands at 4 k-points) and 15 s (bands at 7 k-points) on 4 vCPUs (AMD EPYC).", "Gaussian-process model of a hybrid's correction to the bands, 3 runs: 1 to 2 s each on 4 vCPUs (AMD EPYC), summing to 5 s.", "HSE06+SOC single point with band energies, 2 runs (10 atoms, 3×3×3 k-mesh, light settings): 41 s (bands at 15 k-points) and 52 s (bands at 21 k-points) on 16 vCPUs (AMD EPYC).", "BoltzTraP2, band interpolation and Boltzmann transport (10 atoms, 13 bands, 37 irreducible k-points): 7 s on 4 vCPUs (AMD EPYC).", "BoltzTraP2, band interpolation and search for valleys (10 atoms, 13 bands, 37 irreducible k-points): 3 s on 4 vCPUs (AMD EPYC).", "Together these used 33 vCPU-minutes."]}}